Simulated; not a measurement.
{"formula": "Ca3WO6", "space_group": "P2_1/c", "property": "a structure, formation energy and energy above competing phases from up to four learned potentials", "method": {"name": "a look by learned potentials, starting from the crystal as relaxed in r²SCAN", "program": "UPET 0.3.1; MACE 0.3.16; ASE 3.30", "run_in": "the learned potential PET-MAD", "as_run": ["Learned potentials relaxed the crystal again, with its symmetry kept, so the structure and all values here come from their relaxations and not from DFT's. They give no moments and no gap. This is PET-MAD's structure."], "in_general": "Up to four learned potentials, and not DFT, relax the crystal, its elements and its likeliest competing phases: PET-MAD 1.6 and PET-OMATPES, which learned r²SCAN, and PET-OMat and MACE-MPA-0, which learned PBE. The first that suits it gives the values. None has dispersion or tells magnetic orders apart. For nine in ten dense, nonmagnetic crystals, volume was within 1% of r²SCAN's, and energy above competing phases within 25 meV per atom. ASE relaxes each structure, and our own scripts compare their energies. A gas is taken as a solid, with a fixed correction to r²SCAN's gas in the potentials that learned that functional."}, "notes": ["potential | learned from | space group | volume (Å³ per atom) | formation energy (eV per atom) | height above the lowest mixture (meV per atom) | height above the formula's lowest other listed structure (meV per atom)", "Fixed settings of the potentials' relaxations of a crystal and its competing phases, unless a run says otherwise: BFGS moves the atoms and the cell together, in steps of up to 0.15 Å, until the forces are under 0.003 eV/Å or ten energies in a row lie within 0.04 meV per atom. It stops after 300 steps, or fewer in a cell of over 20 atoms, and has then settled only if its energy moved by under 2 meV per atom in the last fifth of those steps."], "values": {"volume_in_a_learned_potential_at_its_own_relaxed_structure_in_Å³_per_atom": 12.83, "formation_energy_in_a_learned_potential_at_its_own_relaxed_structures_in_eV_per_atom": -3.063, "energy_above_competing_phases_in_a_learned_potential_at_its_own_relaxed_structures_in_meV_per_atom": 8}, "structure": {"cell": {"a": 5.527, "b": 5.814, "c": 9.693, "beta": 124.47}, "sites": [["Ca", "2a", 0, 0, 0], ["Ca", "4e", 0.2265, 0.0586, 0.7431], ["W", "2d", 0.5, 0, 0.5], ["O", "4e", 0.1658, 0.1755, 0.4496], ["O", "4e", 0.2609, 0.7251, 0.4279], ["O", "4e", 0.3912, 0.0545, 0.2753]], "relaxed_in": "r²SCAN", "starting_structure": "a measured one from the Crystallography Open Database"}, "notes_on_the_results": {"notes": ["Learned potentials relaxed the crystal again, with its symmetry kept, so the structure and all values here come from their relaxations and not from DFT's. They give no moments and no gap. This is PET-MAD's structure.", "Relaxed Ca₃WO₆: space group P2_1/c, 20 atoms in the primitive cell, 12.83 Å³ per atom, 5.18 g/cm³", "{\"group\": \"P2_1/c\", \"cell\": {\"a\": 5.523, \"b\": 5.815, \"c\": 9.689, \"beta\": 124.44}, \"sites\": [[\"Ca\", \"2a\", 0, 0, 0], [\"Ca\", \"4e\", 0.2268, 0.0592, 0.7443], [\"W\", \"2d\", 0.5, 0, 0.5], [\"O\", \"4e\", 0.1655, 0.1758, 0.4486], [\"O\", \"4e\", 0.262, 0.7249, 0.4286], [\"O\", \"4e\", 0.3916, 0.0537, 0.2753]]}", "Neighbours: Ca1 has 6 O (2 at 2.27, 2 at 2.32 and 2 at 2.33 Å) [CaO₆ octahedron, angles 85 to 95°]. Ca2 has 8 O at 2.32 to 2.97 Å [1 more O at 3.38 Å]. W has 6 O (2 at 1.91 and 4 at 1.93 Å) [WO₆ octahedron]. O1 has 1 W at 1.91 Å and 4 Ca (2 at 2.27 to 2.34 and 2 at 2.68 to 2.77 Å). O2 has 1 W at 1.93 Å and 4 Ca (3 at 2.33 to 2.56 and 1 at 2.97 Å). O3 has 1 W at 1.93 Å and 3 Ca (2 at 2.32 and 1 at 2.38 Å). The shortest Ca–Ca distance is 3.22 Å and Ca–W 3.28 Å.", "PET-MAD | r²SCAN | P2_1/c | 12.83 | −3.063 | −47 | 8", "PET-OMATPES | r²SCAN | P2_1/c | 12.95 | −3.029 | −50 | 8", "PET-OMat | PBE | P2_1/c | 13.35 | not given | not given | 24", "MACE-MPA-0 | PBE | P2_1/c | 13.38 | not given | not given | 19", "Each potential's energies are on its own scale. It relaxed the elements too, and the listed phases that were likeliest to compete: 5 compounds of other formulas and one other structure of this formula. In PET-MAD the energy above these competing phases is 8 meV per atom, which is the height above the lowest other listed structure.", "PET-OMat and MACE-MPA-0 learned the oxides and fluorides of W with a Hubbard U and the metal without, so those energies can't be compared. Given the above, the following numbers count as no result, and can be far off. PET-OMat gave a formation energy of −2.205 eV per atom and a height of −53 meV per atom above the lowest mixture. MACE-MPA-0 gave a formation energy of −2.145 eV per atom and a height of −52 meV per atom above the lowest mixture.", "In PET-MAD, the lowest mixture is 60% CaWO₄ (from the Materials Project, space group I4_1/a) and 40% CaO (from the Materials Project, space group Fm-3m), by atoms. In PET-OMATPES, PET-OMat and MACE-MPA-0, it is 80% Ca₂WO₅ (from the Materials Project, space group P2_1/c) and 20% CaO (from the Materials Project, space group Fm-3m), by atoms. In each potential, the formula's lowest other listed structure is Ca₃WO₆ (from the Materials Project, space group R-3).", "Relaxing the crystal took 8 steps in PET-MAD, 11 steps in PET-OMATPES (from PET-MAD's result), 18 steps in PET-OMat and 19 steps in MACE-MPA-0."]}, "run_times": {"this_calculation": ["The learned potentials MACE-MPA-0, PET-MAD, PET-OMat and PET-OMATPES, relaxation in each, 12 runs: from 18 s (2 atoms) to 72 s (32 atoms) on 4 vCPUs, summing to 7.7 min."]}}